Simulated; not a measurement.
{"formula": "C26H39Cl2DyN2O4", "space_group": "C2", "property": "relaxed structure and formation energy", "method": {"name": "r²SCAN+rVV10", "program": "our DFT code", "known_error": "On molecular and organic crystals with hydrogen in our tests, none with a Hubbard U, it put 14 formation energies 0.1 eV per atom below their measured enthalpies, and made volumes 5% too small, on average. Its competing phases and elements may have used any of our builds. Put on one zero, their energies agreed within 0.13 meV per atom in nine of ten, but about one magnetic run in fifty ended in another state."}, "notes": ["The hull is built from a list of measured and predicted phases of these elements, in the same method. Most of those were relaxed by a learned potential and then loosely by DFT, which in a few left the potential's cell as it was.", "The formation energy leaves out zero-point energy, which matters with so much hydrogen.", "An organic compound can lie far above the hull and still keep, since its bonds change only over high barriers.", "The groups are judged by their atoms' distances, and leave out bonds to metals.", "A label such as H1 counts that element's sites, in the structure's order.", "Our list of phases has no other structure of this formula, so none was compared.", "Dy is calculated as trivalent, with its 4f electrons held in the core, so their moment and levels are left out. Its PAW file is pslibrary's, regenerated with an added f projector that was set by agreement with VASP.", "Holding 4f in the core leaves false steps in formation energy from one lanthanide to the next. In our tests against measurement, and relative to La₂O₃, the sesquioxides in plain r²SCAN are bound too weakly by 0.4 eV for each Pr, 0.25 for Nd and 0.1 for Sm, and too strongly by up to 0.1 for Tb to Er and 0.2 for Tm. Gd's and Lu's, with 4f in the valence, are 0.15 and 0.2 too weak on that scale. The steps are smaller in alloys. The energy above the hull mostly cancels these steps. A frozen 4f shell overstates the lanthanides' contraction. In our r²SCAN tests against measured cells, insulators' volumes were typically 2% too large with Pr or Nd and 1 to 2% too small with Dy to Tm, against 0.5% too large with Y, La or Lu.", "The gap in r²SCAN+rVV10 is usually too narrow, but the 4f levels that are left out, above all Pr's and Tb's, can really lie inside a wide gap, and make the real one narrower still."], "values": {"formation_energy_eV_per_atom": -0.297, "energy_above_hull_meV_per_atom": 180, "band_gap_eV": 3.01, "gap_is_direct": true, "least_direct_gap_eV": 3.01, "density_g_per_cm3": 1.71, "volume_Å3_per_atom": 8.9, "magnetic_order_without_4f_moments": "none", "covalent_groups_of_non_metals_per_formula_unit": {"C18H23N2O2": 1, "C4H8O": 2}, "dimensions_of_bonding": 0, "is_polar": true, "nearest_neighbours_Å": {"H–C": 1.08, "N–C": 1.3, "C–O": 1.34, "C–C": 1.39, "Dy–C": 2.41, "Dy–Cl": 2.61}, "neighbours": {"N": "2 C at 1.30 and 1.47 Å (107° apart) and 1 Dy at 2.50 Å", "H1, H2, H3, H4, H5, H6, H7, H8, H9, H10, H11, H12, H13, H14, H15, H16, H17, H18, H19 and H20": "1 C at 1.08 to 1.10 Å", "Dy": "1 C at 2.41 Å, 2 O at 2.45 Å, 2 N at 2.50 Å and 2 Cl at 2.61 Å [DyCO₂N₂Cl₂ pentagonal bipyramid]", "C1 and C5": "1 H at 1.08 to 1.09 Å and 2 C at 1.39 to 1.40 Å (C–C–C 119 to 121°)", "C2": "2 C at 1.39 Å (117° apart) and 1 Dy at 2.41 Å", "C3, C10 and C12": "2 H at 1.09 to 1.10 Å (108 to 110° apart), 1 O at 1.44 to 1.46 Å and 1 C at 1.52 to 1.54 Å (O–C–C 104 to 106°)", "C4": "3 C (1 at 1.39, 1 at 1.40 and 1 at 1.46 Å)", "C6": "1 N at 1.30 Å, 1 O at 1.34 Å and 1 C at 1.46 Å", "C7 and C13": "2 H at 1.09 Å (108° apart) and 2 C at 1.52 to 1.54 Å (C–C–C 103 to 105°)", "C8 and C9": "3 H at 1.09 Å and 1 C at 1.52 to 1.53 Å", "C11": "1 H at 1.09 Å, 1 N at 1.47 Å and 2 C at 1.53 and 1.54 Å", "C14": "1 H at 1.10 Å and 3 C (1 at 1.52, 1 at 1.53 and 1 at 1.54 Å)", "O1": "2 C at 1.44 and 1.45 Å (106° apart) and 1 Dy at 2.45 Å", "O2": "2 C at 1.34 and 1.46 Å (106° apart)", "Cl": "1 Dy at 2.61 Å"}, "lowest_mixture_of_other_formulas": [{"formula": "CH4", "space_group": "I-43m", "share_of_atoms": 0.439, "formation_energy_eV_per_atom": -0.258, "structure_is_from": "the Materials Project"}, {"formula": "C", "share_of_atoms": 0.264}, {"formula": "NH4Cl", "space_group": "P-43m", "share_of_atoms": 0.162, "formation_energy_eV_per_atom": -0.706, "structure_is_from": "the Materials Project"}, {"formula": "Dy(OH)3", "space_group": "P6_3/m", "share_of_atoms": 0.095, "formation_energy_eV_per_atom": -2.175, "structure_is_from": "the Materials Project"}, {"formula": "H2O", "space_group": "R-3", "share_of_atoms": 0.041, "formation_energy_eV_per_atom": -1.067, "structure_is_from": "the Materials Project"}], "energy_above_that_mixture_meV_per_atom": 180}, "structure": {"cell": {"a": 10.974, "b": 14.4, "c": 8.363, "beta": 94.62}, "sites": [["N", "4c", 0.1002, -0.0028, 0.7703], ["H", "2a", 0, 0.6282, 0], ["H", "4c", 0.017, 0.1866, 0.3652], ["H", "4c", 0.033, 0.5199, 0.1816], ["H", "4c", 0.0685, 0.2818, 0.2557], ["H", "4c", 0.0586, 0.6516, 0.3797], ["H", "4c", 0.0688, 0.3758, 0.6198], ["H", "4c", 0.0957, 0.713, 0.7857], ["H", "4c", 0.0943, 0.325, 0.9888], ["H", "4c", 0.1036, 0.9491, 0.4285], ["H", "4c", 0.1134, 0.4358, 0.3002], ["H", "4c", 0.1189, 0.0894, 0.577], ["H", "4c", 0.1204, 0.5701, 0.5214], ["H", "4c", 0.1467, 0.2803, 0.5441], ["H", "4c", 0.163, 0.466, 0.11], ["H", "4c", 0.2017, 0.6721, 0.4868], ["H", "4c", 0.2122, 0.2397, 1.0203], ["H", "4c", 0.2375, 0.3882, 0.8153], ["H", "4c", 0.2231, 0.6201, 0.2019], ["H", "4c", 0.2094, 0.777, 0.2345], ["H", "4c", 0.2379, 0.4366, 0.518], ["Dy", "2a", 0, 0.0662, 0], ["C", "2a", 0, 0.7033, 0], ["C", "2a", 0, 0.899, 0], ["C", "4c", 0.0129, 0.2436, 0.7142], ["C", "4c", 0.0509, 0.8482, 0.8799], ["C", "4c", 0.0527, 0.7511, 0.878], ["C", "4c", 0.1006, 0.9073, 0.7597], ["C", "4c", 0.1093, 0.3084, 0.651], ["C", "4c", 0.1245, 0.4933, 0.217], ["C", "4c", 0.1432, 0.6187, 0.4279], ["C", "4c", 0.15, 0.2737, 0.9307], ["C", "4c", 0.1689, 0.0326, 0.6393], ["C", "4c", 0.1738, 0.9481, 0.5285], ["C", "4c", 0.2096, 0.3165, 0.7908], ["C", "4c", 0.2053, 0.5696, 0.2953], ["O", "4c", 0.0701, 0.2028, 0.8584], ["O", "4c", 0.1485, 0.87, 0.6322], ["Cl", "4c", 0.2061, 0.0769, 0.1782]], "relaxed_in": "r²SCAN+rVV10", "before_relaxation": {"source": "a measured one from the Crystallography Open Database", "space_group": "C2", "cell": {"a": 11.24, "b": 14.685, "c": 8.524, "beta": 94.72}, "sites": [["N", "4c", 0.1027, 0, 0.7737], ["H", "2a", 0, 0.6509, 0], ["H", "4c", 0.0053, 0.1963, 0.3586], ["H", "4c", 0.0536, 0.5157, 0.1737], ["H", "4c", 0.0546, 0.2774, 0.2616], ["H", "4c", 0.0655, 0.6327, 0.3792], ["H", "4c", 0.0738, 0.3642, 0.6253], ["H", "4c", 0.084, 0.7301, 0.7987], ["H", "4c", 0.111, 0.3157, 0.9924], ["H", "4c", 0.1183, 0.9541, 0.4486], ["H", "4c", 0.1255, 0.4424, 0.2762], ["H", "4c", 0.1271, 0.0815, 0.5869], ["H", "4c", 0.134, 0.5681, 0.5021], ["H", "4c", 0.1444, 0.2792, 0.5685], ["H", "4c", 0.17, 0.4733, 0.115], ["H", "4c", 0.1886, 0.6628, 0.4629], ["H", "4c", 0.2158, 0.2441, 0.9984], ["H", "4c", 0.2167, 0.3837, 0.8173], ["H", "4c", 0.2198, 0.616, 0.2126], ["H", "4c", 0.2211, 0.792, 0.2276], ["H", "4c", 0.2451, 0.4414, 0.4969], ["Dy", "2a", 0, 0.0694, 0], ["C", "2a", 0, 0.7142, 0], ["C", "2a", 0, 0.9062, 0], ["C", "4c", 0.0166, 0.2435, 0.718], ["C", "4c", 0.0488, 0.855, 0.8815], ["C", "4c", 0.0503, 0.7613, 0.879], ["C", "4c", 0.1002, 0.9137, 0.7638], ["C", "4c", 0.1094, 0.3063, 0.6577], ["C", "4c", 0.1319, 0.4929, 0.2059], ["C", "4c", 0.1429, 0.612, 0.4204], ["C", "4c", 0.1528, 0.2726, 0.9307], ["C", "4c", 0.1715, 0.0328, 0.6444], ["C", "4c", 0.176, 0.9491, 0.5393], ["C", "4c", 0.2038, 0.3195, 0.795], ["C", "4c", 0.2064, 0.5687, 0.2902], ["O", "4c", 0.0707, 0.2042, 0.8614], ["O", "4c", 0.1464, 0.8732, 0.6401], ["Cl", "4c", 0.1997, 0.0812, 0.1812]]}}, "measured": ["Measured at an unlisted temperature: a = 11.240 Å, b = 14.685 Å, c = 8.524 Å and β = 94.72° (Inorganic Chemistry, 2013; COD 4334088). The relaxed volume is 6.1% smaller. In the measured cell, the relaxed fractional coordinates put every atom but H within 0.15 Å of its measured place, and every H within 0.32 Å. A measured place of H is often rough, above all where it was found with X-rays, which hardly see H and put it too near the atom that it is bonded to. One C atom's nearest N in the measured crystal lies at 1.27 Å, and in the relaxed one those two lie 1.30 Å apart. Either the calculation or the measurement may be at fault, since published coordinates are often much less sure than the cell."], "notes_on_the_results": {"notes": ["DFT reaches this structure both by itself and after a learned potential has taken the relaxation's first steps. No distortion of lower symmetry was looked for, except any that an order of spins or orbitals brings, so the crystal may be unstable against one.", "Its volume ends 6% smaller than in the measured structure from which it began. The calculation leaves out thermal and zero-point expansion.", "The strongest bonds, judged by their lengths, form separate DyC₂₆O₄N₂H₃₉Cl₂ groups, and the shortest contact between those is H–H at 2.19 Å. Between atoms other than H it is C–C at 3.34 Å.", "The formation energy is relative to N₂ molecules, H₂ molecules, hcp Dy (taken without spin, though weak 5d moments would lower that metal by about 20 meV per atom in r²SCAN with 4f frozen), graphite, O₂ molecules and Cl₂ molecules.", "No moments survive from a start with parallel spins.", "The band gap is direct, at Γ. The valence bands are as high at the zone-boundary point k = (0, 0, 0.5), to within 0.01 eV. The conduction bands are as low at a point near k = (0.5, 0, 0.25), to within 0.01 eV. Here k is in the reciprocal axes of the conventional cell."]}, "run_times": {"relaxation_and_ground_state": ["The learned potential PET-OMat, first guess at the structure, which DFT may not use (74 atoms): 45 s on 4 vCPUs (Intel Xeon).", "Our DFT code, r²SCAN+rVV10 single point, 2 runs (74 atoms, 16 k-points, spin-polarised): 21 to 22 s each on 16 vCPUs (AMD EPYC).", "Our DFT code, r²SCAN+rVV10 relaxation, 5 runs (74 atoms): from 16 s (16 k-points, 2 steps) to 72 s (16 k-points, 19 steps) on 16 vCPUs, summing to 3.9 min.", "Our DFT code, r²SCAN+rVV10 single point with band energies, 2 runs (74 atoms, 16 k-points): 26 s (bands at 41 k-points) and 63 s (bands at 45 k-points) on 16 vCPUs.", "Together these used 1.7 vCPU-hours."]}}